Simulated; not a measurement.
{"material": "amorphous Nb₀.₉Si₀.₁O₂.₄₅ on 4H-SiC", "family": "amorphous insulators on GaN and silicon carbide", "design": {"channel": "4H-SiC", "host": "Nb", "guest": "Si", "share": 0.1, "nitrogen": 0}, "what": "one periodic stack of amorphous Nb₀.₉Si₀.₁O₂.₄₅ and 4H-SiC(0001), with two interfaces", "formula": "Nb24C120H24O78Si123", "method": "Quenched from the melt with the learned potential PET-MAD, and partly relaxed in r²SCAN with the channel's inner planes held. The barriers use this stack's line-up, HSE06 edges for the channel, and dielectric-dependent PBE0 edges for the vibrating glass. The channel is two mirrored halves, whose backs are capped with hydrogen and face each other across a gap.", "check_against_measurements": {"summary": "Barriers for holes were compared with 18 photoemission values from three groups, mostly of simple oxides on GaN. A change of insulator within one group's values was 0.63 eV off, against 1.03 eV for predicting no change, but among the metal oxides alone it was hardly better than predicting no change. Barriers for electrons failed the same check (1.6 eV off, no better than no change), and oxynitrides, the interface's own dipole and the other properties are unchecked.", "properties": {"barrier for holes": {"bar": "missed, with an error in a change of 0.63 eV, where 0.5 was allowed and predicting no change gives 1.03", "least_change_taken_as_resolved": "0.65 eV"}}, "failed": {"barrier for electrons": "an error in a change of 1.63 eV, against a bar of 0.50 and 1.60 for predicting no change"}}, "known_limit": "Against 12 measured cases on GaN and SiC, ten of this method's conduction edges were within about 0.8 eV, as often high as low. MgO's was about 3 eV too low, and that of an oxide of Al and Ti 1.5 eV too high. So a change in the barrier for electrons between insulators was no better than predicting none.", "caveats": ["By our own rule, a cell is partly crystallised if its cations' strongest Bragg peak is over half a perfect crystal's. Glassy ones have 0.15 to 0.4 of it, and some lie between.", "The hybrid's gaps of these glasses can miss those of real films by about 2 eV either way. Silica's is 9.9 eV against a measured 8.9 (Afanas'ev and Stesmans, 2000), and MgO's barriers on GaN are 2.3 eV for holes and 0.1 for electrons, against a measured 1.2 and 2.8 (Supardan and colleagues, 2019)."], "quench_ps": 13.8, "partly_crystallised": false, "strongest_bragg_peak_of_the_cations": 0.389, "barriers_ev": {"electrons": 0.413, "holes": 1.669}, "r2scan_gap_at_one_k_point_ev": 1.86, "largest_force_left_ev_angstrom": 0.303, "structure_from_learned_potential": {"lattice_angstrom": [[9.228, 5.328, 0.0], [-9.228, 5.328, 0.0], [0.0, 0.0, 50.931]], "sites_fractional": [["Si", 0.9976, 0.5005, 0.5386], ["Si", 0.1686, 0.8346, 0.5387], ["Si", 0.9974, 0.0001, 0.538], ["Si", 0.1643, 0.3325, 0.5379], ["Si", 0.3335, 0.6693, 0.5376], ["Si", 0.3334, 0.1706, 0.538], ["Si", 0.4974, 0.5011, 0.538], ["Si", 0.6638, 0.8326, 0.5379], ["Si", 0.5013, 0.0038, 0.5374], ["Si", 0.6686, 0.3356, 0.5382], ["Si", 0.8323, 0.6698, 0.5377], ["Si", 0.8344, 0.1685, 0.5379], ["C", 0.1655, 0.6672, 0.5263], ["C", 0.3333, 0.0027, 0.5261], ["C", 0.1649, 0.1662, 0.5257], ["C", 0.3309, 0.5006, 0.5258], ["C", 0.4999, 0.836, 0.5254], ["C", 0.5011, 0.3358, 0.5261], ["C", 0.6644, 0.6667, 0.5255], ["C", 0.8311, 0.9998, 0.5257], ["C", 0.6679, 0.1687, 0.5258], ["C", 0.8331, 0.5029, 0.5258], ["C", 0.0019, 0.8353, 0.5263], ["C", 0.9999, 0.3352, 0.5256], ["Si", 0.1661, 0.6665, 0.4889], ["Si", 0.333, 0.0004, 0.4888], ["Si", 0.1662, 0.1663, 0.4887], ["Si", 0.3326, 0.5, 0.4887], ["Si", 0.5002, 0.8339, 0.4885], ["Si", 0.5004, 0.3339, 0.4888], ["Si", 0.666, 0.6664, 0.4886], ["Si", 0.8328, 0.9999, 0.4887], ["Si", 0.667, 0.167, 0.4887], ["Si", 0.8332, 0.5005, 0.4888], ["Si", 0.0007, 0.8338, 0.4889], ["Si", 0.0001, 0.3338, 0.4887], ["C", 0.1667, 0.5, 0.4764], ["C", 0.3333, 0.8333, 0.4764], ["C", 0.1667, 1.0, 0.4764], ["C", 0.3333, 0.3333, 0.4764], ["C", 0.5, 0.6667, 0.4764], ["C", 0.5, 0.1667, 0.4764], ["C", 0.6667, 0.5, 0.4764], ["C", 0.8333, 0.8333, 0.4764], ["C", 0.6667, 1.0, 0.4764], ["C", 0.8333, 0.3333, 0.4764], ["C", 0.0, 0.6667, 0.4764], ["C", 0.0, 0.1667, 0.4764], ["Si", 0.1667, 0.5, 0.4392], ["Si", 0.3333, 0.8333, 0.4392], ["Si", 0.1667, 1.0, 0.4392], ["Si", 0.3333, 0.3333, 0.4392], ["Si", 0.5, 0.6667, 0.4392], ["Si", 0.5, 0.1667, 0.4392], ["Si", 0.6667, 0.5, 0.4392], ["Si", 0.8333, 0.8333, 0.4392], ["Si", 0.6667, 1.0, 0.4392], ["Si", 0.8333, 0.3333, 0.4392], ["Si", 0.0, 0.6667, 0.4392], ["Si", 0.0, 0.1667, 0.4392], ["C", 0.1667, 0.6667, 0.4268], ["C", 0.3333, 0.0, 0.4268], ["C", 0.1667, 0.1667, 0.4268], ["C", 0.3333, 0.5, 0.4268], ["C", 0.5, 0.8333, 0.4268], ["C", 0.5, 0.3333, 0.4268], ["C", 0.6667, 0.6667, 0.4268], ["C", 0.8333, 0.0, 0.4268], ["C", 0.6667, 0.1667, 0.4268], ["C", 0.8333, 0.5, 0.4268], ["C", 0.0, 0.8333, 0.4268], ["C", 0.0, 0.3333, 0.4268], ["Si", 0.1667, 0.6667, 0.3897], ["Si", 0.3333, 0.0, 0.3897], ["Si", 0.1667, 0.1667, 0.3897], ["Si", 0.3333, 0.5, 0.3897], ["Si", 0.5, 0.8333, 0.3897], ["Si", 0.5, 0.3333, 0.3897], ["Si", 0.6667, 0.6667, 0.3897], ["Si", 0.8333, 0.0, 0.3897], ["Si", 0.6667, 0.1667, 0.3897], ["Si", 0.8333, 0.5, 0.3897], ["Si", 0.0, 0.8333, 0.3897], ["Si", 0.0, 0.3333, 0.3897], ["C", 1.0, 0.5, 0.3775], ["C", 0.1667, 0.8333, 0.3775], ["C", 0.0, 0.0, 0.3775], ["C", 0.1667, 0.3333, 0.3775], ["C", 0.3333, 0.6667, 0.3775], ["C", 0.3333, 0.1667, 0.3775], ["C", 0.5, 0.5, 0.3775], ["C", 0.6667, 0.8333, 0.3775], ["C", 0.5, 1.0, 0.3775], ["C", 0.6667, 0.3333, 0.3775], ["C", 0.8333, 0.6667, 0.3775], ["C", 0.8333, 0.1667, 0.3775], ["Si", 1.0, 0.5, 0.3403], ["Si", 0.1667, 0.8333, 0.3403], ["Si", 0.0, 0.0, 0.3403], ["Si", 0.1667, 0.3333, 0.3403], ["Si", 0.3333, 0.6667, 0.3403], ["Si", 0.3333, 0.1667, 0.3403], ["Si", 0.5, 0.5, 0.3403], ["Si", 0.6667, 0.8333, 0.3403], ["Si", 0.5, 1.0, 0.3403], ["Si", 0.6667, 0.3333, 0.3403], ["Si", 0.8333, 0.6667, 0.3403], ["Si", 0.8333, 0.1667, 0.3403], ["C", 0.1667, 0.6667, 0.3279], ["C", 0.3333, 0.0, 0.3279], ["C", 0.1667, 0.1667, 0.3279], ["C", 0.3333, 0.5, 0.3279], ["C", 0.5, 0.8333, 0.3279], ["C", 0.5, 0.3333, 0.3279], ["C", 0.6667, 0.6667, 0.3279], ["C", 0.8333, 0.0, 0.3279], ["C", 0.6667, 0.1667, 0.3279], ["C", 0.8333, 0.5, 0.3279], ["C", 0.0, 0.8333, 0.3279], ["C", 0.0, 0.3333, 0.3279], ["H", 0.1667, 0.6667, 0.3069], ["H", 0.3333, 0.0, 0.3069], ["H", 0.1667, 0.1667, 0.3069], ["H", 0.3333, 0.5, 0.3069], ["H", 0.5, 0.8333, 0.3069], ["H", 0.5, 0.3333, 0.3069], ["H", 0.6667, 0.6667, 0.3069], ["H", 0.8333, 0.0, 0.3069], ["H", 0.6667, 0.1667, 0.3069], ["H", 0.8333, 0.5, 0.3069], ["H", 0.0, 0.8333, 0.3069], ["H", 0.0, 0.3333, 0.3069], ["Si", 0.0023, 0.5057, 0.9996], ["Si", 0.1676, 0.8362, 0.0003], ["Si", 0.9994, 0.003, 0.0014], ["Si", 0.1725, 0.3357, 0.9993], ["Si", 0.3374, 0.6732, 0.9996], ["Si", 0.3325, 0.1698, 0.0003], ["Si", 0.5062, 0.5043, 0.0003], ["Si", 0.6682, 0.838, 0.0016], ["Si", 0.5011, 0.0027, 0.0005], ["Si", 0.6678, 0.3396, 0.9992], ["Si", 0.8378, 0.6699, 0.0003], ["Si", 0.8364, 0.169, 1.0], ["C", 0.1699, 0.67, 0.0122], ["C", 0.3339, 0.0032, 0.0117], ["C", 0.1672, 0.1695, 0.0129], ["C", 0.3368, 0.5044, 0.0111], ["C", 0.5013, 0.8363, 0.0132], ["C", 0.5004, 0.3351, 0.0125], ["C", 0.6716, 0.6717, 0.0121], ["C", 0.8335, 0.0029, 0.0133], ["C", 0.6692, 0.1714, 0.0112], ["C", 0.8353, 0.5026, 0.0126], ["C", 0.0019, 0.8368, 0.0127], ["C", 0.0048, 0.3381, 0.0108], ["Si", 0.1673, 0.6671, 0.0494], ["Si", 0.3332, 0.0005, 0.0493], ["Si", 0.1669, 0.1674, 0.0497], ["Si", 0.3336, 0.5006, 0.049], ["Si", 0.4999, 0.8336, 0.0499], ["Si", 0.5, 0.3335, 0.0494], ["Si", 0.6678, 0.6674, 0.0495], ["Si", 0.8331, 0.0004, 0.05], ["Si", 0.6672, 0.1677, 0.049], ["Si", 0.8335, 0.5002, 0.0494], ["Si", 0.0002, 0.8337, 0.0497], ["Si", 0.001, 0.3344, 0.0489], ["C", 0.1667, 0.5, 0.0617], ["C", 0.3333, 0.8333, 0.0617], ["C", 0.1667, 1.0, 0.0617], ["C", 0.3333, 0.3333, 0.0617], ["C", 0.5, 0.6667, 0.0617], ["C", 0.5, 0.1667, 0.0617], ["C", 0.6667, 0.5, 0.0617], ["C", 0.8333, 0.8333, 0.0617], ["C", 0.6667, 1.0, 0.0617], ["C", 0.8333, 0.3333, 0.0617], ["C", 0.0, 0.6667, 0.0617], ["C", 0.0, 0.1667, 0.0617], ["Si", 0.1667, 0.5, 0.0989], ["Si", 0.3333, 0.8333, 0.0989], ["Si", 0.1667, 1.0, 0.0989], ["Si", 0.3333, 0.3333, 0.0989], ["Si", 0.5, 0.6667, 0.0989], ["Si", 0.5, 0.1667, 0.0989], ["Si", 0.6667, 0.5, 0.0989], ["Si", 0.8333, 0.8333, 0.0989], ["Si", 0.6667, 1.0, 0.0989], ["Si", 0.8333, 0.3333, 0.0989], ["Si", 0.0, 0.6667, 0.0989], ["Si", 0.0, 0.1667, 0.0989], ["C", 0.1667, 0.6667, 0.1113], ["C", 0.3333, 0.0, 0.1113], ["C", 0.1667, 0.1667, 0.1113], ["C", 0.3333, 0.5, 0.1113], ["C", 0.5, 0.8333, 0.1113], ["C", 0.5, 0.3333, 0.1113], ["C", 0.6667, 0.6667, 0.1113], ["C", 0.8333, 0.0, 0.1113], ["C", 0.6667, 0.1667, 0.1113], ["C", 0.8333, 0.5, 0.1113], ["C", 0.0, 0.8333, 0.1113], ["C", 0.0, 0.3333, 0.1113], ["Si", 0.1667, 0.6667, 0.1483], ["Si", 0.3333, 0.0, 0.1483], ["Si", 0.1667, 0.1667, 0.1483], ["Si", 0.3333, 0.5, 0.1483], ["Si", 0.5, 0.8333, 0.1483], ["Si", 0.5, 0.3333, 0.1483], ["Si", 0.6667, 0.6667, 0.1483], ["Si", 0.8333, 0.0, 0.1483], ["Si", 0.6667, 0.1667, 0.1483], ["Si", 0.8333, 0.5, 0.1483], ["Si", 0.0, 0.8333, 0.1483], ["Si", 0.0, 0.3333, 0.1483], ["C", 1.0, 0.5, 0.1606], ["C", 0.1667, 0.8333, 0.1606], ["C", 0.0, 0.0, 0.1606], ["C", 0.1667, 0.3333, 0.1606], ["C", 0.3333, 0.6667, 0.1606], ["C", 0.3333, 0.1667, 0.1606], ["C", 0.5, 0.5, 0.1606], ["C", 0.6667, 0.8333, 0.1606], ["C", 0.5, 1.0, 0.1606], ["C", 0.6667, 0.3333, 0.1606], ["C", 0.8333, 0.6667, 0.1606], ["C", 0.8333, 0.1667, 0.1606], ["Si", 1.0, 0.5, 0.1977], ["Si", 0.1667, 0.8333, 0.1977], ["Si", 0.0, 0.0, 0.1977], ["Si", 0.1667, 0.3333, 0.1977], ["Si", 0.3333, 0.6667, 0.1977], ["Si", 0.3333, 0.1667, 0.1977], ["Si", 0.5, 0.5, 0.1977], ["Si", 0.6667, 0.8333, 0.1977], ["Si", 0.5, 1.0, 0.1977], ["Si", 0.6667, 0.3333, 0.1977], ["Si", 0.8333, 0.6667, 0.1977], ["Si", 0.8333, 0.1667, 0.1977], ["C", 0.1667, 0.6667, 0.2101], ["C", 0.3333, 0.0, 0.2101], ["C", 0.1667, 0.1667, 0.2101], ["C", 0.3333, 0.5, 0.2101], ["C", 0.5, 0.8333, 0.2101], ["C", 0.5, 0.3333, 0.2101], ["C", 0.6667, 0.6667, 0.2101], ["C", 0.8333, 0.0, 0.2101], ["C", 0.6667, 0.1667, 0.2101], ["C", 0.8333, 0.5, 0.2101], ["C", 0.0, 0.8333, 0.2101], ["C", 0.0, 0.3333, 0.2101], ["H", 0.1667, 0.6667, 0.2311], ["H", 0.3333, 0.0, 0.2311], ["H", 0.1667, 0.1667, 0.2311], ["H", 0.3333, 0.5, 0.2311], ["H", 0.5, 0.8333, 0.2311], ["H", 0.5, 0.3333, 0.2311], ["H", 0.6667, 0.6667, 0.2311], ["H", 0.8333, 0.0, 0.2311], ["H", 0.6667, 0.1667, 0.2311], ["H", 0.8333, 0.5, 0.2311], ["H", 0.0, 0.8333, 0.2311], ["H", 0.0, 0.3333, 0.2311], ["O", 0.99, 0.0121, 0.9696], ["O", 0.6715, 0.341, 0.9163], ["Nb", 0.498, 0.5724, 0.7094], ["O", 0.4241, 0.4958, 0.6796], ["O", 0.5897, 0.0181, 0.9225], ["O", 0.1359, 0.1648, 0.9274], ["O", 0.4956, 0.9879, 0.9686], ["O", 0.4689, 0.9169, 0.6709], ["Si", 0.2688, 0.2572, 0.9477], ["O", 0.8765, 0.7241, 0.6781], ["O", 0.4913, 0.3529, 0.618], ["O", 0.0099, 0.6865, 0.9244], ["O", 0.317, 0.972, 0.702], ["O", 0.9651, 0.3161, 0.6133], ["O", 0.5064, 0.3476, 0.8052], ["O", 0.8087, 0.4946, 0.6176], ["O", 0.5271, 0.7473, 0.917], ["O", 0.3567, 0.6954, 0.9668], ["O", 0.6728, 0.5603, 0.7121], ["O", 0.7251, 0.4477, 0.6692], ["O", 0.0052, 0.5315, 0.9674], ["O", 0.0295, 0.6369, 0.8675], ["O", 0.665, 0.3573, 0.9676], ["O", 0.2841, 0.4996, 0.7915], ["Nb", 0.4452, 0.8698, 0.711], ["O", 0.6806, 0.2227, 0.6214], ["O", 0.3362, 0.9906, 0.6201], ["O", 0.3631, 0.4801, 0.7365], ["O", 0.7242, 0.1765, 0.873], ["O", 0.153, 0.9454, 0.8803], ["Nb", 0.3378, 0.3224, 0.5964], ["O", 0.1887, 0.8382, 0.571], ["O", 0.1461, 0.0073, 0.662], ["Nb", 0.011, 0.7506, 0.8885], ["O", 0.3379, 0.1909, 0.5701], ["O", 0.3459, 0.4975, 0.6112], ["O", 0.8389, 0.9405, 0.9232], ["O", 0.9007, 0.2307, 0.9189], ["O", 0.8323, 0.6914, 0.5696], ["Nb", 0.8367, 0.1623, 0.7919], ["O", 0.4373, 0.797, 0.6141], ["O", 0.3199, 0.1731, 0.968], ["O", 0.8907, 0.2661, 0.8271], ["O", 0.2327, 0.0989, 0.8253], ["O", 0.5943, 0.0739, 0.7224], ["Nb", 0.8326, 0.8234, 0.5955], ["O", 0.737, 0.2388, 0.7755], ["Nb", 0.8301, 0.3735, 0.5965], ["O", 0.6933, 0.987, 0.7738], ["O", 0.9783, 0.9971, 0.5703], ["O", 0.258, 0.699, 0.7079], ["O", 0.1836, 0.323, 0.9663], ["O", 0.5253, 0.5098, 0.9687], ["Nb", 0.9891, 0.1771, 0.5967], ["O", 0.4785, 0.5007, 0.5702], ["O", 0.9144, 0.5415, 0.7076], ["O", 0.9811, 0.4915, 0.5705], ["O", 0.5536, 0.7743, 0.7076], ["Nb", 0.7172, 0.1975, 0.9086], ["O", 0.6572, 0.7032, 0.6134], ["O", 0.8582, 0.6693, 0.9678], ["O", 0.0116, 0.2281, 0.777], ["O", 0.8482, 0.1796, 0.57], ["O", 0.779, 0.0004, 0.8219], ["Nb", 0.3411, 0.9829, 0.6672], ["O", 0.1471, 0.8183, 0.9681], ["Nb", 0.7128, 0.8004, 0.8996], ["O", 0.3486, 0.6872, 0.5696], ["O", 0.6806, 0.6128, 0.9208], ["Nb", 0.0259, 0.8242, 0.6534], ["Nb", 0.9518, 0.1133, 0.9419], ["O", 0.3345, 0.2617, 0.8733], ["Nb", 0.3516, 0.8897, 0.5943], ["O", 0.0175, 0.1378, 0.8623], ["Nb", 0.6019, 0.4469, 0.9394], ["Nb", 0.188, 0.1154, 0.8601], ["Nb", 0.3609, 0.1919, 0.7943], ["Nb", 0.8392, 0.1151, 0.8503], ["O", 0.2653, 0.2405, 0.7693], ["O", 0.4053, 0.3496, 0.9286], ["O", 0.1683, 0.7791, 0.6557], ["Si", 0.0061, 0.6759, 0.9556], ["O", 0.7132, 0.9185, 0.8745], ["O", 0.6566, 0.8171, 0.5702], ["O", 0.6832, 0.3371, 0.5701], ["O", 0.858, 0.0022, 0.6123], ["O", 0.0898, 0.7403, 0.7506], ["Nb", 0.5713, 0.049, 0.7587], ["Nb", 0.0868, 0.6147, 0.7294], ["O", 0.8495, 0.1619, 0.968], ["O", 0.8347, 0.7467, 0.8803], ["Nb", 0.2137, 0.3942, 0.7645], ["O", 0.4744, 0.1878, 0.6612], ["O", 0.4964, 0.007, 0.57], ["Si", 0.7957, 0.5657, 0.693], ["O", 0.1605, 0.3162, 0.5702], ["O", 0.096, 0.4661, 0.7475], ["O", 0.6592, 0.845, 0.9686], ["Nb", 0.4813, 0.6692, 0.5967], ["O", 0.4364, 0.0826, 0.7778], ["Nb", 0.5164, 0.8454, 0.9475], ["O", 0.9658, 0.8139, 0.6176], ["O", 0.4247, 0.8562, 0.7486], ["O", 0.1645, 0.1985, 0.6131], ["Nb", 0.6194, 0.3285, 0.6409]]}, "structure_after_r2scan": {"lattice_angstrom": [[9.228, 5.328, 0.0], [-9.228, 5.328, 0.0], [0.0, 0.0, 50.931]], "sites_fractional": [["Si", 0.996, 0.4992, 0.5388], ["Si", 0.1674, 0.833, 0.5385], ["Si", 0.9965, 0.999, 0.538], ["Si", 0.1628, 0.3312, 0.5381], ["Si", 0.3322, 0.6679, 0.5376], ["Si", 0.3319, 0.169, 0.5379], ["Si", 0.4962, 0.4992, 0.5379], ["Si", 0.6631, 0.8311, 0.5378], ["Si", 0.4999, 0.0027, 0.5374], ["Si", 0.6674, 0.335, 0.5385], ["Si", 0.8319, 0.6689, 0.5377], ["Si", 0.8331, 0.167, 0.5377], ["C", 0.1642, 0.6653, 0.5263], ["C", 0.3323, 0.0016, 0.526], ["C", 0.1638, 0.1654, 0.5257], ["C", 0.33, 0.4994, 0.5259], ["C", 0.499, 0.8349, 0.5256], ["C", 0.5001, 0.3343, 0.5261], ["C", 0.6636, 0.6652, 0.5256], ["C", 0.8302, 0.9985, 0.5257], ["C", 0.6667, 0.168, 0.526], ["C", 0.8321, 0.502, 0.5259], ["C", 0.0011, 0.8344, 0.5262], ["C", 0.9988, 0.3344, 0.5258], ["Si", 0.1658, 0.6659, 0.4889], ["Si", 0.3328, 0.0003, 0.4888], ["Si", 0.1659, 0.1661, 0.4887], ["Si", 0.3324, 0.4997, 0.4888], ["Si", 0.5001, 0.8337, 0.4886], ["Si", 0.5004, 0.3337, 0.4889], ["Si", 0.6659, 0.666, 0.4886], ["Si", 0.8326, 0.9996, 0.4887], ["Si", 0.6667, 0.1668, 0.4888], ["Si", 0.8331, 0.5003, 0.4889], ["Si", 0.0007, 0.8337, 0.4889], ["Si", 0.0001, 0.3338, 0.4888], ["C", 0.1667, 0.5, 0.4764], ["C", 0.3333, 0.8333, 0.4764], ["C", 0.1667, 1.0, 0.4764], ["C", 0.3333, 0.3333, 0.4764], ["C", 0.5, 0.6667, 0.4764], ["C", 0.5, 0.1667, 0.4764], ["C", 0.6667, 0.5, 0.4764], ["C", 0.8333, 0.8333, 0.4764], ["C", 0.6667, 1.0, 0.4764], ["C", 0.8333, 0.3333, 0.4764], ["C", 0.0, 0.6667, 0.4764], ["C", 0.0, 0.1667, 0.4764], ["Si", 0.1667, 0.5, 0.4392], ["Si", 0.3333, 0.8333, 0.4392], ["Si", 0.1667, 1.0, 0.4392], ["Si", 0.3333, 0.3333, 0.4392], ["Si", 0.5, 0.6667, 0.4392], ["Si", 0.5, 0.1667, 0.4392], ["Si", 0.6667, 0.5, 0.4392], ["Si", 0.8333, 0.8333, 0.4392], ["Si", 0.6667, 1.0, 0.4392], ["Si", 0.8333, 0.3333, 0.4392], ["Si", 0.0, 0.6667, 0.4392], ["Si", 0.0, 0.1667, 0.4392], ["C", 0.1667, 0.6667, 0.4268], ["C", 0.3333, 0.0, 0.4268], ["C", 0.1667, 0.1667, 0.4268], ["C", 0.3333, 0.5, 0.4268], ["C", 0.5, 0.8333, 0.4268], ["C", 0.5, 0.3333, 0.4268], ["C", 0.6667, 0.6667, 0.4268], ["C", 0.8333, 0.0, 0.4268], ["C", 0.6667, 0.1667, 0.4268], ["C", 0.8333, 0.5, 0.4268], ["C", 0.0, 0.8333, 0.4268], ["C", 0.0, 0.3333, 0.4268], ["Si", 0.1667, 0.6667, 0.3897], ["Si", 0.3333, 0.0, 0.3897], ["Si", 0.1667, 0.1667, 0.3897], ["Si", 0.3333, 0.5, 0.3897], ["Si", 0.5, 0.8333, 0.3897], ["Si", 0.5, 0.3333, 0.3897], ["Si", 0.6667, 0.6667, 0.3897], ["Si", 0.8333, 0.0, 0.3897], ["Si", 0.6667, 0.1667, 0.3897], ["Si", 0.8333, 0.5, 0.3897], ["Si", 0.0, 0.8333, 0.3897], ["Si", 0.0, 0.3333, 0.3897], ["C", 1.0, 0.5, 0.3775], ["C", 0.1667, 0.8333, 0.3775], ["C", 0.0, 0.0, 0.3775], ["C", 0.1667, 0.3333, 0.3775], ["C", 0.3333, 0.6667, 0.3775], ["C", 0.3333, 0.1667, 0.3775], ["C", 0.5, 0.5, 0.3775], ["C", 0.6667, 0.8333, 0.3775], ["C", 0.5, 1.0, 0.3775], ["C", 0.6667, 0.3333, 0.3775], ["C", 0.8333, 0.6667, 0.3775], ["C", 0.8333, 0.1667, 0.3775], ["Si", 1.0, 0.5, 0.3403], ["Si", 0.1667, 0.8333, 0.3403], ["Si", 0.0, 0.0, 0.3403], ["Si", 0.1667, 0.3333, 0.3403], ["Si", 0.3333, 0.6667, 0.3403], ["Si", 0.3333, 0.1667, 0.3403], ["Si", 0.5, 0.5, 0.3403], ["Si", 0.6667, 0.8333, 0.3403], ["Si", 0.5, 1.0, 0.3403], ["Si", 0.6667, 0.3333, 0.3403], ["Si", 0.8333, 0.6667, 0.3403], ["Si", 0.8333, 0.1667, 0.3403], ["C", 0.1667, 0.6667, 0.3279], ["C", 0.3333, 0.0, 0.3279], ["C", 0.1667, 0.1667, 0.3279], ["C", 0.3333, 0.5, 0.3279], ["C", 0.5, 0.8333, 0.3279], ["C", 0.5, 0.3333, 0.3279], ["C", 0.6667, 0.6667, 0.3279], ["C", 0.8333, 0.0, 0.3279], ["C", 0.6667, 0.1667, 0.3279], ["C", 0.8333, 0.5, 0.3279], ["C", 0.0, 0.8333, 0.3279], ["C", 0.0, 0.3333, 0.3279], ["H", 0.1667, 0.6667, 0.3069], ["H", 0.3333, 0.0, 0.3069], ["H", 0.1667, 0.1667, 0.3069], ["H", 0.3333, 0.5, 0.3069], ["H", 0.5, 0.8333, 0.3069], ["H", 0.5, 0.3333, 0.3069], ["H", 0.6667, 0.6667, 0.3069], ["H", 0.8333, 0.0, 0.3069], ["H", 0.6667, 0.1667, 0.3069], ["H", 0.8333, 0.5, 0.3069], ["H", 0.0, 0.8333, 0.3069], ["H", 0.0, 0.3333, 0.3069], ["Si", 0.0005, 0.5021, 0.0001], ["Si", 0.1663, 0.8319, 0.0], ["Si", 0.9975, 0.9964, 0.0025], ["Si", 0.1716, 0.3354, 0.0001], ["Si", 0.3351, 0.6678, 0.0006], ["Si", 0.3286, 0.1662, 0.9996], ["Si", 0.5037, 0.4986, 0.9993], ["Si", 0.669, 0.8376, 0.0001], ["Si", 0.5026, 0.9996, 0.9993], ["Si", 0.6654, 0.3338, 0.9993], ["Si", 0.8369, 0.6668, 0.0002], ["Si", 0.8386, 0.1667, 0.0002], ["C", 0.1688, 0.667, 0.0125], ["C", 0.3343, 0.0007, 0.0107], ["C", 0.1649, 0.1662, 0.0129], ["C", 0.3374, 0.5021, 0.0119], ["C", 0.5013, 0.8337, 0.0127], ["C", 0.4979, 0.3305, 0.0123], ["C", 0.6695, 0.669, 0.011], ["C", 0.8328, 0.9998, 0.0135], ["C", 0.6695, 0.1676, 0.011], ["C", 0.8324, 0.4986, 0.0125], ["C", 0.0018, 0.8324, 0.0133], ["C", 0.0039, 0.3366, 0.0114], ["Si", 0.167, 0.6667, 0.0495], ["Si", 0.3334, 0.0002, 0.0489], ["Si", 0.1666, 0.1668, 0.0497], ["Si", 0.3342, 0.5004, 0.0492], ["Si", 0.5003, 0.8334, 0.0495], ["Si", 0.4994, 0.3326, 0.0492], ["Si", 0.6672, 0.6672, 0.0489], ["Si", 0.8326, 0.9997, 0.05], ["Si", 0.6671, 0.1669, 0.0488], ["Si", 0.8328, 0.4994, 0.0494], ["Si", 0.0003, 0.8328, 0.0498], ["Si", 0.0008, 0.3342, 0.0491], ["C", 0.1667, 0.5, 0.0617], ["C", 0.3333, 0.8333, 0.0617], ["C", 0.1667, 1.0, 0.0617], ["C", 0.3333, 0.3333, 0.0617], ["C", 0.5, 0.6667, 0.0617], ["C", 0.5, 0.1667, 0.0617], ["C", 0.6667, 0.5, 0.0617], ["C", 0.8333, 0.8333, 0.0617], ["C", 0.6667, 1.0, 0.0617], ["C", 0.8333, 0.3333, 0.0617], ["C", 0.0, 0.6667, 0.0617], ["C", 0.0, 0.1667, 0.0617], ["Si", 0.1667, 0.5, 0.0989], ["Si", 0.3333, 0.8333, 0.0989], ["Si", 0.1667, 1.0, 0.0989], ["Si", 0.3333, 0.3333, 0.0989], ["Si", 0.5, 0.6667, 0.0989], ["Si", 0.5, 0.1667, 0.0989], ["Si", 0.6667, 0.5, 0.0989], ["Si", 0.8333, 0.8333, 0.0989], ["Si", 0.6667, 1.0, 0.0989], ["Si", 0.8333, 0.3333, 0.0989], ["Si", 0.0, 0.6667, 0.0989], ["Si", 0.0, 0.1667, 0.0989], ["C", 0.1667, 0.6667, 0.1113], ["C", 0.3333, 0.0, 0.1113], ["C", 0.1667, 0.1667, 0.1113], ["C", 0.3333, 0.5, 0.1113], ["C", 0.5, 0.8333, 0.1113], ["C", 0.5, 0.3333, 0.1113], ["C", 0.6667, 0.6667, 0.1113], ["C", 0.8333, 0.0, 0.1113], ["C", 0.6667, 0.1667, 0.1113], ["C", 0.8333, 0.5, 0.1113], ["C", 0.0, 0.8333, 0.1113], ["C", 0.0, 0.3333, 0.1113], ["Si", 0.1667, 0.6667, 0.1483], ["Si", 0.3333, 0.0, 0.1483], ["Si", 0.1667, 0.1667, 0.1483], ["Si", 0.3333, 0.5, 0.1483], ["Si", 0.5, 0.8333, 0.1483], ["Si", 0.5, 0.3333, 0.1483], ["Si", 0.6667, 0.6667, 0.1483], ["Si", 0.8333, 0.0, 0.1483], ["Si", 0.6667, 0.1667, 0.1483], ["Si", 0.8333, 0.5, 0.1483], ["Si", 0.0, 0.8333, 0.1483], ["Si", 0.0, 0.3333, 0.1483], ["C", 1.0, 0.5, 0.1606], ["C", 0.1667, 0.8333, 0.1606], ["C", 0.0, 0.0, 0.1606], ["C", 0.1667, 0.3333, 0.1606], ["C", 0.3333, 0.6667, 0.1606], ["C", 0.3333, 0.1667, 0.1606], ["C", 0.5, 0.5, 0.1606], ["C", 0.6667, 0.8333, 0.1606], ["C", 0.5, 1.0, 0.1606], ["C", 0.6667, 0.3333, 0.1606], ["C", 0.8333, 0.6667, 0.1606], ["C", 0.8333, 0.1667, 0.1606], ["Si", 1.0, 0.5, 0.1977], ["Si", 0.1667, 0.8333, 0.1977], ["Si", 0.0, 0.0, 0.1977], ["Si", 0.1667, 0.3333, 0.1977], ["Si", 0.3333, 0.6667, 0.1977], ["Si", 0.3333, 0.1667, 0.1977], ["Si", 0.5, 0.5, 0.1977], ["Si", 0.6667, 0.8333, 0.1977], ["Si", 0.5, 1.0, 0.1977], ["Si", 0.6667, 0.3333, 0.1977], ["Si", 0.8333, 0.6667, 0.1977], ["Si", 0.8333, 0.1667, 0.1977], ["C", 0.1667, 0.6667, 0.2101], ["C", 0.3333, 0.0, 0.2101], ["C", 0.1667, 0.1667, 0.2101], ["C", 0.3333, 0.5, 0.2101], ["C", 0.5, 0.8333, 0.2101], ["C", 0.5, 0.3333, 0.2101], ["C", 0.6667, 0.6667, 0.2101], ["C", 0.8333, 0.0, 0.2101], ["C", 0.6667, 0.1667, 0.2101], ["C", 0.8333, 0.5, 0.2101], ["C", 0.0, 0.8333, 0.2101], ["C", 0.0, 0.3333, 0.2101], ["H", 0.1667, 0.6667, 0.2311], ["H", 0.3333, 0.0, 0.2311], ["H", 0.1667, 0.1667, 0.2311], ["H", 0.3333, 0.5, 0.2311], ["H", 0.5, 0.8333, 0.2311], ["H", 0.5, 0.3333, 0.2311], ["H", 0.6667, 0.6667, 0.2311], ["H", 0.8333, 0.0, 0.2311], ["H", 0.6667, 0.1667, 0.2311], ["H", 0.8333, 0.5, 0.2311], ["H", 0.0, 0.8333, 0.2311], ["H", 0.0, 0.3333, 0.2311], ["O", 0.9788, 0.9833, 0.9706], ["O", 0.5937, 0.2484, 0.9164], ["Nb", 0.4756, 0.484, 0.7027], ["O", 0.4551, 0.4044, 0.6717], ["O", 0.4718, 0.9213, 0.9167], ["O", 0.0906, 0.1568, 0.9308], ["O", 0.5051, 0.9825, 0.9674], ["O", 0.4533, 0.8533, 0.6687], ["Si", 0.2396, 0.2489, 0.9483], ["O", 0.8817, 0.679, 0.6797], ["O", 0.4752, 0.3291, 0.6183], ["O", 0.0032, 0.6675, 0.9245], ["O", 0.304, 0.9019, 0.7005], ["O", 0.9579, 0.3138, 0.6133], ["O", 0.4758, 0.2496, 0.8042], ["O", 0.815, 0.5015, 0.6186], ["O", 0.5336, 0.7082, 0.9228], ["O", 0.3465, 0.6798, 0.9676], ["O", 0.6628, 0.5156, 0.7119], ["O", 0.7265, 0.4051, 0.67], ["O", 0.0023, 0.5241, 0.968], ["O", 0.9534, 0.5064, 0.8745], ["O", 0.6566, 0.3396, 0.9673], ["O", 0.275, 0.4234, 0.78], ["Nb", 0.4158, 0.7906, 0.7083], ["O", 0.6694, 0.2208, 0.6206], ["O", 0.3291, 0.966, 0.6205], ["O", 0.328, 0.3669, 0.7262], ["O", 0.6755, 0.1058, 0.8699], ["O", 0.1059, 0.8294, 0.8709], ["Nb", 0.3305, 0.3154, 0.5963], ["O", 0.1858, 0.8341, 0.5707], ["O", 0.1407, 0.9577, 0.6648], ["Nb", 0.9616, 0.6581, 0.8873], ["O", 0.3331, 0.1863, 0.57], ["O", 0.345, 0.493, 0.6115], ["O", 0.8459, 0.8774, 0.9217], ["O", 0.7787, 0.0983, 0.9208], ["O", 0.8334, 0.6901, 0.5696], ["Nb", 0.8206, 0.0795, 0.791], ["O", 0.4464, 0.7953, 0.6134], ["O", 0.3066, 0.1686, 0.9671], ["O", 0.8726, 0.1885, 0.8257], ["O", 0.1961, 0.0115, 0.821], ["O", 0.5742, 0.9859, 0.7215], ["Nb", 0.833, 0.8224, 0.5953], ["O", 0.7219, 0.1513, 0.7735], ["Nb", 0.8263, 0.3784, 0.5969], ["O", 0.6797, 0.8991, 0.7731], ["O", 0.9779, 0.9948, 0.5703], ["O", 0.223, 0.6283, 0.7081], ["O", 0.1924, 0.3376, 0.9681], ["O", 0.5145, 0.4885, 0.9678], ["Nb", 0.9823, 0.1753, 0.5966], ["O", 0.4769, 0.4965, 0.5703], ["O", 0.8933, 0.4831, 0.7112], ["O", 0.9781, 0.4913, 0.5709], ["O", 0.4998, 0.6735, 0.6999], ["Nb", 0.6245, 0.1015, 0.9045], ["O", 0.6572, 0.6958, 0.6133], ["O", 0.8602, 0.6676, 0.9681], ["O", 0.9961, 0.141, 0.7765], ["O", 0.8447, 0.1747, 0.5698], ["O", 0.7348, 0.9205, 0.8227], ["Nb", 0.3344, 0.9293, 0.6653], ["O", 0.1451, 0.81, 0.9679], ["Nb", 0.6985, 0.7417, 0.9007], ["O", 0.3457, 0.6844, 0.5698], ["O", 0.6722, 0.5488, 0.9211], ["Nb", 0.0183, 0.7822, 0.6529], ["Nb", 0.901, 0.0463, 0.9437], ["O", 0.2873, 0.1406, 0.8727], ["Nb", 0.3493, 0.8767, 0.593], ["O", 0.9773, 0.0435, 0.8603], ["Nb", 0.5615, 0.3892, 0.9395], ["Nb", 0.1412, 0.0106, 0.8559], ["Nb", 0.3353, 0.095, 0.7917], ["Nb", 0.803, 0.0404, 0.8502], ["O", 0.2512, 0.1489, 0.7651], ["O", 0.3683, 0.3309, 0.9273], ["O", 0.1599, 0.7345, 0.651], ["Si", 0.0022, 0.6668, 0.9558], ["O", 0.6833, 0.8593, 0.8773], ["O", 0.6562, 0.8146, 0.5702], ["O", 0.6802, 0.3393, 0.5704], ["O", 0.8509, 0.9992, 0.6117], ["O", 0.0753, 0.6142, 0.7585], ["Nb", 0.5519, 0.9517, 0.7577], ["Nb", 0.0612, 0.5174, 0.7308], ["O", 0.864, 0.1593, 0.9686], ["O", 0.7943, 0.6705, 0.8784], ["Nb", 0.1915, 0.2932, 0.7568], ["O", 0.4689, 0.1369, 0.662], ["O", 0.4944, 0.0052, 0.57], ["Si", 0.7912, 0.521, 0.6941], ["O", 0.1569, 0.3153, 0.5704], ["O", 0.0603, 0.3449, 0.7388], ["O", 0.6701, 0.8579, 0.9671], ["Nb", 0.4838, 0.6632, 0.5965], ["O", 0.42, 0.9869, 0.7773], ["Nb", 0.4945, 0.8204, 0.9466], ["O", 0.9604, 0.8126, 0.6187], ["O", 0.4122, 0.7629, 0.7463], ["O", 0.1568, 0.1917, 0.613], ["Nb", 0.5934, 0.2989, 0.6433]]}, "definitions": "The barrier for holes is the channel's valence edge less the insulator's, and that for electrons is the insulator's conduction edge less the channel's. By our own rule, the glass's valence edge passes over one filled level for every 20 anions, which in oxides usually puts it 0.2 to 0.7 eV under the highest, and with nitrogen can put it further. Its conduction edge passes over up to as many empty levels that are spread over fewer than ten atoms.", "run_times": ["r²SCAN and HSE06 on the channel's crystal (8 atoms): 8 s on 16 vCPUs (Intel Xeon).", "melt, quench and vibrations of the glass with PET-MAD, 6 runs (100 atoms): 766 to 1,734 s each on 4 vCPUs (AMD EPYC, Intel Xeon).", "r²SCAN relaxation of the glass in the DFT code, 6 runs (100 atoms): 225 to 1,044 s each on 16 vCPUs (AMD EPYC, Intel Xeon).", "levels of the glass in the DFT code, once with HSE06 and twice with dielectric-dependent PBE0, 6 runs (100 atoms): 267 to 774 s each on 16 vCPUs (AMD EPYC, Intel Xeon).", "melt and quench of the insulator on the channel with PET-MAD, 10 runs (273 atoms): 707 to 6,303 s each on 16 vCPUs (AMD EPYC, Intel Xeon).", "r²SCAN relaxation of the stack in the DFT code, 10 runs (369 atoms): 244 to 943 s each on 16 vCPUs (AMD EPYC, Intel Xeon)."]}